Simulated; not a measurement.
{"formula": "Co2NiSi2", "space_group": "P4/mbm", "property": "electric field gradients and quadrupole couplings", "method": {"name": "r²SCAN", "program": "our DFT code", "known_error": "In our tests on 74 crystals, none a known magnet or with a U, 83 quadrupole couplings lay typically 10% from the measured ones, but small ones can be far off, and in four salts with nearly degenerate d orbitals Fe's Mössbauer splittings were mostly 1.6 to 3 times too large."}, "notes": ["The gradients are for atoms at rest. Vzz is the tensor's principal value of largest size. A coupling is the size of eQVzz/h, for the isotope's tabulated quadrupole moment Q (Stone, IAEA, INDC(NDS)-0833, 2021).", "The gradient at Ni is less sure than the known error says. In our repeats of gradients over 0.3 × 10²¹ V/m² that passed our other checks, our DFT code's and VASP's sizes differed by over a quarter at 17 of 48 sites of Ni and 12 of 44 of Ir, against 4% of all others.", "The remaining notes are on the crystal's structure and ground state.", "r²SCAN puts the magnetic metals Cr, Fe and Co too low in energy beside many of their compounds, so one that has been made can seem unstable, most of all where that element is among its competing phases."], "caution": "Some of these results are doubtful; see the notes after them.", "values": {"sites": {"Co": {"Vzz_1e21_V_per_m2": -1.61, "asymmetry": 0.03, "Vzz_axis": "at right angles to c", "isotope": "59Co", "quadrupole_coupling_size_MHz": 16.4, "highest_NQR_line_MHz": 3.51}, "Ni": {"Vzz_1e21_V_per_m2": -3.87, "asymmetry": 0.0, "isotope": "61Ni", "quadrupole_coupling_size_MHz": 15.2, "highest_NQR_line_MHz": 7.59}, "Si": {"Vzz_1e21_V_per_m2": -2.34, "asymmetry": 0.69}}}, "structure": {"cell": {"a": 6.46, "c": 2.583}, "sites": [["Co", "4g", 0.1445, 0.6445, 0], ["Ni", "2b", 0, 0, 0.5], ["Si", "4h", 0.3479, 0.8479, 0.5]], "relaxed_in": "r²SCAN", "starting_structure": "a calculated one from the Alexandria database"}, "ground_state": {"method": "r²SCAN", "program": "our DFT code", "energy_above_hull_meV_per_atom": 108, "magnetic_order": "antiferromagnetic", "kind_of_order_is_decided_in_this_method": false}, "notes_on_the_results": {"notes": ["Among the atoms of Co, Vzz lies along 2 different directions.", "By Löwdin's projections, Co's d orbitals hold 8.10 electrons, and dxy + dx²−y² − (dxz + dyz)/2 − dz² is −0.04, with z along the axis of Vzz. These counts move charge from anions to cations, so they compare only between sites with like neighbours, and to about 0.03 electron. A positive imbalance makes Vzz more positive, but uneven p orbitals, which aren't counted, often outweigh it.", "At Ni and Si, a coarser mesh of k-points may change the gradient by up to a quarter, or by 0.04 × 10²¹ V/m² where it is small.", "The gradients are those of the magnetic state, whose order, uneven filling of the orbitals or slight distortion can give a site a gradient or an asymmetry that the structure's symmetry forbids. Where it makes a site's atoms differ, the largest is given. Vzz runs from −3.87 to −3.74 at Ni. An NQR line leaves out the hyperfine field of that order, which would split it.", "The remaining notes are on the crystal's structure and ground state.", "The magnetic order is undecided, since the lowest states are too close to rank with confidence. DFT often gives a metal weak moments that the real one lacks, so this one's may not be real."]}, "run_times": {"this_property": ["Our DFT code, r²SCAN single point with electric field gradients, 2 runs (20 atoms, spin-polarised): 24 s (396 k-points) and 1.8 min (850 k-points) on 16 vCPUs.", "Our DFT code, r²SCAN single point (20 atoms, 396 k-points, spin-polarised): 50 s on 16 vCPUs (Intel Xeon).", "Together these used 49 vCPU-minutes."]}}